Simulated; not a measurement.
{"material": "amorphous C₆₂B₃₈ at 3.042 g/cm³", "nominal_atomic_percent": {"B": 38.0, "C": 62.0}, "how_its_cells_were_made": "Learned potentials (NEPs) cooled 6 melts of about 100 atoms (starting temperature 4500 to 4900 K) at 10 to 160 K/ps, at the stated density. Of several coolings of each, the amorphous one of lowest energy was annealed by the learned potential PET-MAD. The amorphous ones were 6 from NEP89. VASP, in r²SCAN+rVV10 without spin, then relaxed each glass's atoms at 0 K. Springs hindered gas molecules from forming while it was hot. The density is an input. So fast a quench leaves far more dangling bonds than a real film has, and the composition may really crystallise or unmix.", "cell": "Number 1 of 6. One cell's values scatter about the glass's.", "atoms_in_the_cell": {"B": 38, "C": 62}, "structure": {"method": "A learned potential's quench, last relaxed in r²SCAN+rVV10 by our DFT code.", "cubic_cell_side_angstrom": 8.576, "positions_angstrom": {"B": [[6.56, 1.38, 1.3], [3.1, 8.42, 5.59], [1.16, 6.22, 4.79], [3.46, 3.5, 1.16], [8.24, 7.17, 4.7], [3.86, 2.0, 0.18], [6.22, 6.34, 3.77], [6.23, 7.38, 1.5], [4.68, 4.89, 6.02], [1.5, 1.5, 3.07], [7.38, 4.39, 3.02], [5.35, 8.39, 3.65], [2.43, 0.31, 1.52], [0.95, 7.21, 7.04], [2.76, 8.36, 7.31], [4.03, 7.38, 6.97], [4.61, 2.2, 5.47], [5.64, 4.23, 4.75], [2.6, 6.94, 3.91], [4.24, 8.47, 0.97], [5.01, 4.79, 2.34], [1.79, 2.24, 6.87], [5.07, 2.21, 2.96], [2.0, 2.87, 0.62], [7.77, 8.39, 7.15], [5.57, 0.83, 7.41], [5.18, 7.04, 8.24], [3.7, 8.57, 2.7], [1.81, 8.32, 2.94], [1.63, 2.76, 5.32], [1.27, 7.84, 4.68], [5.04, 4.66, 8.5], [7.4, 5.4, 6.66], [3.88, 3.49, 6.6], [0.69, 5.14, 1.45], [6.46, 2.95, 6.76], [6.94, 0.86, 5.14], [3.33, 1.93, 6.47]], "C": [[8.47, 2.02, 1.13], [8.28, 2.75, 4.55], [8.27, 4.86, 0.17], [3.21, 3.52, 3.72], [7.19, 4.11, 0.79], [7.79, 8.34, 3.05], [1.9, 1.32, 0.47], [7.56, 6.07, 8.12], [1.36, 7.67, 1.58], [0.48, 3.89, 5.09], [4.2, 3.41, 2.52], [8.39, 7.34, 8.09], [7.42, 8.42, 1.57], [6.05, 7.55, 5.79], [7.42, 2.7, 0.53], [8.36, 1.26, 7.49], [0.21, 3.92, 7.63], [8.54, 1.4, 4.97], [4.35, 0.99, 3.66], [2.55, 5.45, 6.65], [7.4, 7.87, 5.75], [5.32, 3.96, 7.22], [0.19, 4.74, 6.35], [4.04, 6.07, 2.08], [0.47, 0.39, 3.81], [1.85, 6.25, 1.48], [0.46, 0.98, 0.27], [6.04, 4.89, 3.52], [3.19, 6.11, 0.74], [1.25, 5.82, 6.32], [4.82, 7.45, 2.2], [7.75, 2.69, 7.62], [1.46, 3.78, 1.94], [2.43, 2.2, 4.14], [2.76, 4.34, 7.49], [2.78, 1.25, 7.8], [6.26, 6.21, 0.37], [7.65, 6.76, 3.36], [5.93, 1.68, 6.09], [6.69, 0.56, 3.63], [1.59, 3.44, 7.82], [2.66, 5.88, 2.76], [6.25, 4.56, 6.12], [0.89, 4.93, 3.98], [5.49, 7.92, 7.04], [8.43, 5.46, 2.86], [7.74, 2.87, 3.19], [2.14, 4.48, 3.19], [5.17, 1.18, 0.35], [1.5, 8.4, 6.2], [3.74, 6.08, 6.16], [5.25, 7.21, 4.69], [3.52, 4.78, 0.16], [0.74, 1.18, 6.3], [3.76, 7.05, 4.97], [3.62, 7.35, 8.55], [0.14, 8.14, 0.77], [6.05, 4.83, 1.06], [6.57, 1.88, 2.9], [4.19, 3.71, 4.95], [3.41, 1.25, 4.83], [0.53, 2.51, 2.34]]}}, "density": {"method": "It's an input.", "g_per_cm3": 3.04}, "pressure": {"method": "The static pressure at that density, in r²SCAN+rVV10 by our DFT code.", "known_error": "It was within 1.5 GPa of VASP's in 19 films. It depends on the quench, and isn't a prediction of a deposited film's stress.", "caution": "Some of these results are doubtful; see the notes after them.", "gpa": 21.2, "notes_on_the_results": {"caution": ["At this density the quenched network is strongly compressed, so the values below aren't those of a film that is free of stress."]}}, "thermal_conductivity": {"method": "Calculated by the harmonic theory of Allen and Feldman, in r²SCAN+rVV10 without spin, by our plane-wave PAW DFT code. That relaxed the cell's atoms again at its volume, to 0.003 eV/Å, and found its force constants by perturbation theory, at 500 eV and the k-point (¼, ¼, ¼). They were interpolated to 4×4×4 wavevectors, with the long-ranged forces of the Born charges. A mode's diffusivity sums its couplings to the others by the heat flux, and we gave that sum's delta function a Gaussian's standard deviation of 2.7 meV, which is four spacings of the lower half of the modes. The modes have Bose–Einstein statistics, and the structure is frozen at every temperature. Anharmonicity, the long free paths of sound waves, any electrons' heat and a film's interfaces are left out.", "known_error": "It failed its check, and can read far too low. For 17 films of silicon nitride, silicon and carbon at room temperature, it gave a median 0.7 of the measured value, and 0.4 to 1.0 for eight in ten. It told them apart no better than one constant does. Hydrogenated silicon came out at a third of the measured value, and a bulk diamond-like carbon at under a tenth. Three carbon films read 0.8 to 1.5 at room temperature, and 0.4 to 0.9 at 100 K.", "cautions": ["Some of these results are doubtful; see the notes after them."], "at_300_k_w_per_m_k": 2.11, "along_x_y_and_z_at_300_k_w_per_m_k": [2.1, 2.21, 2.01], "by_temperature_w_per_m_k": {"100 K": 0.447, "150 K": 0.888, "200 K": 1.34, "250 K": 1.76, "300 K": 2.11, "400 K": 2.62, "500 K": 2.96, "600 K": 3.18}, "notes_on_the_results": {"cautions": ["In this cell, halving or doubling the Gaussian changes the value at 300 K by 12%.", "In this cell, halving or doubling the Gaussian changes the value at 100 K by 40%."]}}, "dielectric_response": {"method": "Perturbation theory in r²SCAN+rVV10 by our DFT code, on a shifted 2×2×2 mesh, with the ions' part from the harmonic modes at Γ. One soft mode can dominate that part in a cell.", "known_error": "These weren't checked against measurements, and defect levels in a quenched cell's gap can inflate them. In 16 cells the electronic constant was a median 7% above that of a method in VASP, and the static one 11%.", "electronic_dielectric_constant": 11.5, "static_dielectric_constant": 15.3, "mean_born_charges_e": {"B": 1.2, "C": -0.73}}, "run_times": ["r²SCAN+rVV10 relaxation, perturbation theory with a field and Allen–Feldman sums in our DFT code (100 atoms): 403 s on 16 vCPUs (AMD EPYC)."]}